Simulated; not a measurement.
{"formula": "Sc2CuGe", "space_group": "P2_1/m", "property": "electric field gradients and quadrupole couplings", "method": {"name": "r²SCAN", "program": "dft", "known_error": "In our tests on 74 crystals, none a known magnet or with a U, 83 quadrupole couplings lay typically 10% from the measured ones, but small ones can be far off, and in four salts with nearly degenerate d orbitals Fe's Mössbauer splittings were mostly 1.6 to 3 times too large."}, "notes": ["The gradients are for atoms at rest. Vzz is the tensor's principal value of largest size. A coupling is the size of eQVzz/h, for the isotope's tabulated quadrupole moment Q (Stone, IAEA, INDC(NDS)-0833, 2021). A site's number counts its element's sites in the structure's order.", "The gradients are those of the magnetic state, whose order, uneven filling of the orbitals or slight distortion can give a site a gradient or an asymmetry that the structure's symmetry forbids. Where it makes a site's atoms differ, the largest is given. An NQR line leaves out the hyperfine field of that order, which would split it."], "caution": "Some of these results are doubtful; see the notes after them.", "values": {"sites": {"Sc1": {"Vzz_1e21_V_per_m2": 0.47, "asymmetry": 0.91, "isotope": "45Sc", "quadrupole_coupling_size_MHz": 2.51, "highest_NQR_line_MHz": 0.49}, "Sc2": {"Vzz_1e21_V_per_m2": 0.79, "asymmetry": 0.91, "isotope": "45Sc", "quadrupole_coupling_size_MHz": 4.19, "highest_NQR_line_MHz": 0.817}, "Cu": {"Vzz_1e21_V_per_m2": 5.87, "asymmetry": 0.38, "Vzz_axis": "along c", "isotope": "63Cu", "quadrupole_coupling_size_MHz": 31.2, "highest_NQR_line_MHz": 16.0}, "Ge": {"Vzz_1e21_V_per_m2": 2.47, "asymmetry": 0.26, "isotope": "73Ge", "quadrupole_coupling_size_MHz": 11.7, "highest_NQR_line_MHz": 1.94}}}, "structure": {"cell": {"a": 5.485, "b": 4.001, "c": 7.112, "beta": 109.21}, "sites": [["Sc", "2e", 0.202, 0.25, 0.4149], ["Sc", "2e", 0.2078, 0.25, 0.9355], ["Cu", "2e", 0.6433, 0.25, 0.7836], ["Ge", "2e", 0.6544, 0.25, 0.2908]], "relaxed_in": "r²SCAN", "starting_structure": "a calculated one from the Alexandria database"}, "ground_state": {"method": "r²SCAN", "program": "dft", "energy_above_hull_meV_per_atom": 67, "magnetic_order": "ferromagnetic"}, "notes_on_the_results": {"notes": ["By Löwdin's projections, Cu's d orbitals hold 9.68 electrons, and dxy + dx²−y² − (dxz + dyz)/2 − dz² is −0.04, with z along the axis of Vzz. These counts move charge from anions to cations, so they compare only between sites with like neighbours, and to about 0.03 electron. A positive imbalance makes Vzz more positive, but uneven p orbitals, which aren't counted, often outweigh it.", "At Sc1, Sc2 and Ge, a coarser mesh of k-points may change the gradient by up to a quarter, or by 0.04 × 10²¹ V/m² where it is small.", "Where the asymmetry is near 1, Vzz's sign and axis say little.", "The remaining notes are on the crystal's structure and ground state.", "DFT often gives a metal weak moments that the real one lacks, so this one's may not be real."]}, "run_times": {"this_property": ["r²SCAN single point with electric field gradients, 2 runs (8 atoms, spin-polarised): 76 s (1,188 k-points) and 2.5 min (2,600 k-points) on 16 vCPUs (AMD EPYC).", "r²SCAN single point (8 atoms, 576 k-points, spin-polarised): 57 s on 16 vCPUs (AMD EPYC).", "Together these used 76 vCPU-minutes."]}}